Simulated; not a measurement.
{"material": "amorphous Ti₅₇La₂₈Bi₉Pb₆ oxide", "family": "optical oxide films and glasses", "design": {"base": "Ti", "second": "La", "second_percent": 28, "third": "Pb", "third_percent": 6, "fourth": "Bi", "fourth_percent": 9}, "nominal_atomic_percent": {"Bi": 3.27, "La": 10.16, "O": 63.7, "Pb": 2.18, "Ti": 20.69}, "method": "One cell of this glass, which learned potentials quenched from the melt and DFT then relaxed. One cell's values scatter about the glass's. Springs kept the hot anions from pairing. So fast a quench leaves more disorder than a real glass has, and the composition may really crystallise or unmix. VASP then calculated the cells in r²SCAN+rVV10 at one k-point, without spin. A cell counts as relaxed if no force is over 0.15 eV/Å. A learned potential proposes how the ions follow a strain or a field, and directions in which it slides are pinned. That can leave one cell's modulus a fifth too high. The moduli are Voigt's averages, an upper bound. Neighbours are counted within 1.32 times the cation's usual distance to its three nearest anions, and their means are over the cations. The mean bond length averages each kind of bond's median. The formation energy is from the elements' crystals and molecules, whose runs had their own cutoff and k-meshes, with no correction. The electrons' responses are plain r²SCAN's. The spectrum is of independent electrons on a finer mesh, with the empty bands raised by HSE06's shift. Tauc's line is fitted where α is 30,000 to 200,000 per cm, and no gap is given where it ends well below the cells' lowest transitions. The index is at 633 nm, from ε∞ in a finite field, with that spectrum's dispersion.", "check_against_measurements": {"summary": "Against measurements on dense films and bulk glasses of oxides and oxynitrides, this method's mean error, and its root-mean-square error in a change, were: density 1% low and 5% (45 cases); Young's modulus 18% low and 21% (29 cases); index 1% high and 3% (34 cases); dielectric constant κ 3% low and 37% (76 cases); Tauc gap 13% low and 23% (31 cases, and 1 with no value). Over amorphous materials of all sorts, they were 1% high and 2% for 50 bond lengths, and 1% high and 13% for 53 coordination numbers. No formation energy or thermal conductivity was compared.", "properties": {"density": {"bar": "met", "least_change_taken_as_resolved": "12%"}, "Young's modulus": {"bar": "missed, with an error in a change of 21% (23% among films), against a bar of 11% and 64% for predicting no change", "least_change_taken_as_resolved": "26%"}, "refractive index": {"bar": "missed, with an error in a change of 4.1% among films, against a bar of 3.5% and 19% for predicting no change", "least_change_taken_as_resolved": "7%"}, "dielectric constant κ": {"bar": "missed, with an error in a change of 37% (45% among films), against a bar of 15% and 90% for predicting no change", "least_change_taken_as_resolved": "57%"}, "Tauc gap": {"bar": "missed, with an error in a change of 23%, against a bar of 9% and 39% for predicting no change", "least_change_taken_as_resolved": "26%"}, "mean bond length": {"bar": "missed, with an error in a change of 2.7% among films, against a bar of 2% and 22% for predicting no change", "least_change_taken_as_resolved": "4%"}, "mean coordination number": {"bar": "missed, with an error in a change of 13% (15% among films), against a bar of 10% and 69% for predicting no change", "least_change_taken_as_resolved": "17%"}}}, "atoms_in_the_cell": {"Bi": 3, "La": 11, "O": 65, "Pb": 2, "Ti": 21}, "density_g_per_cm3": 5.506, "youngs_modulus_gpa": 97.92, "mean_coordination": 6.243, "mean_bond_length_angstrom": 2.209, "formation_energy_ev_per_atom": -3.269, "static_dielectric_constant": 22.22, "refractive_index": 2.248, "tauc_gap_ev": 4.096, "bulk_modulus_gpa": 85.745, "shear_modulus_gpa": 37.384, "electronic_dielectric_constant": 4.802, "hse06_gap_between_levels_at_gamma_ev": 3.836, "failures": [], "structure_from_the_learned_potential": {"cubic_cell_side_angstrom": 11.208, "positions_angstrom": {"Bi": [[0.582, 10.357, 9.833], [10.596, 10.806, 5.703], [6.96, 6.038, 9.779]], "La": [[9.712, 7.241, 4.506], [7.379, 10.181, 10.177], [7.152, 9.629, 3.315], [1.544, 7.629, 1.618], [10.307, 3.702, 6.201], [4.17, 10.67, 0.854], [3.354, 2.313, 7.559], [7.436, 4.767, 2.785], [0.566, 3.841, 2.194], [3.771, 10.511, 4.774], [3.964, 4.066, 3.872]], "O": [[7.197, 7.238, 4.101], [0.524, 9.806, 1.21], [8.727, 0.078, 1.027], [7.582, 4.397, 7.45], [8.312, 2.528, 1.861], [10.728, 1.081, 10.253], [3.621, 8.398, 1.006], [4.013, 2.243, 10.28], [2.371, 8.732, 8.948], [2.072, 6.536, 10.841], [8.616, 5.006, 4.946], [6.046, 9.572, 5.538], [7.791, 5.899, 0.641], [7.946, 8.031, 9.5], [5.581, 6.865, 6.394], [9.732, 9.452, 10.624], [5.744, 2.97, 2.671], [6.153, 2.198, 8.38], [1.451, 2.525, 8.949], [10.164, 3.774, 0.02], [10.777, 1.666, 1.582], [6.083, 1.001, 0.466], [1.297, 0.152, 4.621], [10.43, 2.37, 4.159], [1.519, 3.419, 0.014], [8.031, 1.822, 10.047], [0.203, 8.821, 5.571], [4.898, 8.499, 3.412], [5.395, 0.145, 2.88], [9.182, 8.609, 2.377], [7.493, 10.226, 7.743], [6.011, 4.944, 4.762], [9.924, 3.382, 8.574], [2.582, 0.251, 9.23], [2.581, 5.063, 2.12], [9.31, 5.868, 9.734], [8.618, 1.827, 6.947], [0.895, 5.182, 8.878], [5.329, 6.742, 11.007], [1.835, 1.939, 2.859], [2.853, 9.422, 6.613], [0.069, 7.85, 8.658], [3.395, 1.906, 5.137], [10.603, 7.115, 0.265], [4.341, 0.188, 7.171], [4.967, 10.063, 9.658], [1.517, 4.128, 4.595], [0.944, 2.191, 6.439], [6.299, 9.12, 1.053], [8.183, 7.128, 6.647], [2.038, 0.604, 0.623], [2.591, 10.31, 2.706], [0.332, 10.346, 7.66], [2.037, 6.864, 6.845], [3.677, 6.169, 8.672], [10.449, 10.914, 3.117], [3.491, 6.307, 4.825], [3.877, 4.362, 6.584], [6.306, 3.902, 10.697], [9.821, 5.341, 2.299], [5.289, 6.096, 2.54], [0.819, 6.826, 3.681], [11.062, 5.852, 5.897], [8.695, 9.419, 5.333], [7.818, 0.79, 3.658]], "Pb": [[6.564, 0.724, 6.417], [3.658, 4.894, 0.126]], "Ti": [[3.905, 6.114, 6.819], [7.263, 5.569, 6.077], [0.229, 3.745, 9.617], [1.603, 1.994, 4.8], [1.253, 8.712, 7.104], [2.244, 1.875, 10.54], [5.215, 7.65, 1.331], [1.465, 5.96, 5.096], [1.987, 6.774, 9.096], [1.172, 0.178, 2.439], [9.832, 7.635, 9.764], [7.409, 8.867, 6.527], [5.364, 6.975, 4.272], [8.131, 2.782, 8.323], [6.594, 1.48, 2.255], [5.981, 2.286, 10.248], [9.54, 1.823, 0.13], [9.568, 5.583, 0.475], [9.481, 1.371, 2.982], [3.644, 10.193, 8.446], [9.901, 9.844, 1.352]]}}, "structure_relaxed_by_dft": {"cubic_cell_side_angstrom": 11.165, "positions_angstrom": {"Bi": [[0.602, 10.378, 9.822], [10.566, 10.79, 5.719], [6.905, 6.018, 9.584]], "La": [[9.636, 7.179, 4.494], [7.408, 10.273, 10.115], [7.098, 9.54, 3.473], [1.597, 7.621, 1.656], [10.308, 3.686, 6.18], [4.198, 10.591, 0.849], [3.387, 2.233, 7.55], [7.36, 4.759, 2.732], [0.505, 3.874, 2.227], [3.737, 10.455, 4.783], [3.913, 3.969, 3.853]], "O": [[7.127, 7.127, 4.018], [0.508, 9.76, 1.187], [8.738, 0.107, 0.989], [7.432, 4.434, 7.514], [8.275, 2.514, 1.856], [10.709, 1.173, 10.187], [3.716, 8.331, 1.095], [4.031, 2.297, 10.266], [2.369, 8.653, 8.954], [2.083, 6.504, 10.843], [8.559, 4.902, 4.92], [6.185, 9.429, 5.829], [7.677, 6.072, 0.611], [8.005, 8.204, 8.944], [5.494, 6.697, 6.342], [9.647, 9.398, 10.575], [5.682, 2.947, 2.567], [6.093, 2.14, 8.358], [1.483, 2.522, 8.936], [10.08, 3.82, 0.023], [10.742, 1.686, 1.571], [6.084, 0.999, 0.441], [1.298, 0.119, 4.573], [10.403, 2.345, 4.146], [1.504, 3.418, 0.051], [8.003, 1.813, 9.993], [0.26, 8.78, 5.522], [4.849, 8.531, 3.67], [5.369, 0.132, 2.889], [9.121, 8.593, 2.438], [7.69, 10.525, 7.765], [5.952, 4.852, 4.681], [9.856, 3.392, 8.541], [2.615, 0.218, 9.234], [2.525, 5.045, 2.166], [9.166, 5.913, 9.653], [8.548, 1.979, 6.818], [0.832, 5.163, 8.893], [5.245, 6.784, 10.79], [1.837, 1.946, 2.86], [2.86, 9.342, 6.621], [0.06, 7.776, 8.565], [3.37, 1.844, 5.137], [10.543, 7.127, 0.214], [4.34, 0.134, 7.166], [5.003, 9.985, 9.621], [1.451, 4.078, 4.644], [0.899, 2.07, 6.446], [6.348, 9.103, 1.088], [8.11, 7.038, 6.546], [2.049, 0.596, 0.626], [2.584, 10.231, 2.679], [0.349, 10.288, 7.645], [2.022, 6.802, 6.833], [3.617, 6.007, 8.654], [10.429, 10.878, 3.082], [3.425, 6.228, 4.794], [3.835, 4.253, 6.515], [6.389, 3.988, 10.478], [9.709, 5.367, 2.273], [5.208, 6.101, 2.463], [0.753, 6.74, 3.628], [11.001, 5.853, 5.902], [8.767, 9.353, 5.432], [7.797, 0.744, 3.639]], "Pb": [[6.579, 0.734, 6.358], [3.666, 4.893, 0.19]], "Ti": [[3.846, 5.996, 6.796], [7.202, 5.505, 6.018], [0.208, 3.707, 9.61], [1.581, 1.953, 4.803], [1.237, 8.64, 7.061], [2.263, 1.907, 10.533], [5.337, 7.563, 1.198], [1.433, 5.922, 5.064], [1.975, 6.718, 9.082], [1.184, 0.178, 2.42], [9.741, 7.671, 9.591], [7.597, 8.899, 6.804], [5.282, 6.9, 4.26], [8.089, 2.814, 8.279], [6.556, 1.445, 2.238], [5.98, 2.32, 10.187], [9.502, 1.871, 0.142], [9.465, 5.677, 0.465], [9.448, 1.362, 2.973], [3.664, 10.095, 8.423], [9.84, 9.784, 1.362]]}}, "run_times": ["melt and quench on the learned potential PET-MAD-S 1.6 (with VASP's single points, to correct its pressure), 6 runs (99 to 102 atoms): 4,873 to 7,603 s each on 4 vCPUs (AMD EPYC, Intel Xeon).", "r²SCAN+rVV10 relaxation in VASP, 6 runs (99 to 102 atoms): 535 to 1,393 s each on 16 vCPUs (AMD EPYC, Intel Xeon).", "r²SCAN response to a field in VASP, 4 runs (99 to 102 atoms): 1,566 to 2,298 s each on 16 vCPUs (AMD EPYC, Intel Xeon).", "r²SCAN response to a field in VASP (again, by damped steps, as the Born charges had missed their sum rule), 3 runs (99 to 102 atoms): 2,344 to 3,514 s each on 16 vCPUs (AMD EPYC, Intel Xeon).", "r²SCAN+rVV10 force constants in VASP, 4 runs (99 to 102 atoms): 1,014 to 1,534 s each on 16 vCPUs (AMD EPYC).", "r²SCAN+rVV10 elastic constants in VASP, 5 runs (99 to 102 atoms): 1,198 to 2,104 s each on 16 vCPUs (AMD EPYC, Intel Xeon).", "HSE06 levels in VASP, 4 runs (99 to 102 atoms): 349 to 848 s each on 16 vCPUs (AMD EPYC, Intel Xeon).", "r²SCAN optical spectrum in VASP, 4 runs (99 to 102 atoms): 609 to 1,315 s each on 16 vCPUs (AMD EPYC).", "r²SCAN+rVV10 elastic constants in VASP, with no result: 4,217 s on 16 vCPUs (AMD EPYC)."]}